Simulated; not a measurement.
{"formula": "LiTl3Cr2Cl9", "space_group": "P-3m1", "property": "relaxed structure and formation energy", "method": {"name": "r²SCAN+U (U = 1 eV on Cr)", "program": "our DFT code", "known_error": "On oxides and halides with a U in our tests, it missed measured formation enthalpies by 0.03 eV per atom and volumes by 1% on average. Its competing phases and elements may have used any of our builds. Put on one zero, their energies agreed within 0.13 meV per atom in nine of ten, but about one magnetic run in fifty ended in another state."}, "notes": ["A learned potential took the relaxation's first steps, and DFT finished it. No distortion of lower symmetry was looked for, except any that an order of spins or orbitals brings, so the crystal may be unstable against one.", "The values with spin–orbit coupling rest on a further run, with no atom moved and the spins started along c. All the others leave it out. In our tests on six compounds, our DFT code and VASP differed by 0.01 eV per atom on average in the coupling's effect on the formation energy.", "The hull is built from a list of measured and predicted phases of these elements, in the same method. Most of those were relaxed by a learned potential and then loosely by DFT, which in a few left the potential's cell as it was.", "The energies of the metals with a U, and of O₂, F₂ and Cl₂, each have a shift that is fitted to measured formation enthalpies.", "A label such as Tl1 counts that element's sites, in the structure's order.", "The formation energy is relative to bcc Li, hcp Tl, Cr's fitted energy and Cl₂'s fitted energy.", "Our list of phases has no other structure of this formula, so none was compared.", "In our tests on five chlorides and bromides, the gap in r²SCAN with a U was up to 1.5 eV too narrow.", "r²SCAN+U can choose the wrong magnetic order, or give one to a crystal that really has none."], "caution": "Some of these results are doubtful; see the notes after them.", "structure": {"cell": {"a": 6.964, "c": 8.548}, "sites": [["Li", "1a", 0, 0, 0], ["Tl", "1b", 0, 0, 0.5], ["Tl", "2d", "1/3", "2/3", 0.1489], ["Cr", "2d", "1/3", "2/3", 0.6682], ["Cl", "3f", 0.5, 0, 0.5], ["Cl", "6i", 0.1704, 0.8296, 0.8255]], "relaxed_in": "r²SCAN+U (U = 1 eV on Cr)", "before_relaxation": {"source": "a calculated one from the Alexandria database", "space_group": "P-3m1", "cell": {"a": 7.009, "c": 8.608}, "sites": [["Li", "1a", 0, 0, 0], ["Tl", "1b", 0, 0, 0.5], ["Tl", "2d", "1/3", "2/3", 0.1512], ["Cr", "2d", "1/3", "2/3", 0.668], ["Cl", "3f", 0.5, 0, 0.5], ["Cl", "6i", 0.1716, 0.8284, 0.8237]]}}, "values": {"formation_energy_eV_per_atom": -1.395, "energy_above_hull_meV_per_atom": 26, "band_gap_eV": 0.32, "gap_is_direct": true, "least_direct_gap_eV": 0.32, "density_g_per_cm3": 4.82, "volume_Å3_per_atom": 23.94, "magnetic_order": "ferromagnetic", "kind_of_order_is_decided_in_this_method": false, "net_moment_μB_per_formula_unit": 7.0, "formation_energy_with_spin_orbit_eV_per_atom": -1.356, "band_gap_with_spin_orbit_eV": 0.32, "dimensions_of_bonding": 3, "is_polar": false, "nearest_neighbours_Å": {"Cr–Cl": 2.38, "Li–Cl": 2.54, "Tl–Cl": 3.39}, "neighbours": {"Li": "6 Cl at 2.54 Å [LiCl₆ octahedron]", "Tl1": "12 Cl (6 at 3.46 and 6 at 3.48 Å) [TlCl₁₂ cuboctahedron]", "Tl2": "12 Cl (3 at 3.39, 6 at 3.49 and 3 at 3.61 Å) [TlCl₁₂ cuboctahedron]", "Cr": "6 Cl (3 at 2.38 and 3 at 2.47 Å) [CrCl₆ octahedron]", "Cl1": "2 Cr at 2.47 Å (180° apart) and 4 Tl (2 at 3.48 and 2 at 3.61 Å)", "Cl2": "1 Cr at 2.38 Å, 1 Li at 2.54 Å and 4 Tl (1 at 3.39, 1 at 3.46 and 2 at 3.49 Å)"}, "lowest_mixture_of_other_formulas": [{"formula": "LiTl2CrCl6", "space_group": "P-3m1", "share_of_atoms": 0.667, "formation_energy_eV_per_atom": -1.484, "structure_is_from": "Alexandria"}, {"formula": "TlCrCl3", "space_group": "Pnma", "share_of_atoms": 0.333, "formation_energy_eV_per_atom": -1.294, "structure_is_by_analogy": true}], "energy_above_that_mixture_meV_per_atom": 26}, "notes_on_the_results": {"notes": ["Through its 6 Cl, Li shares faces with 8 Tl, and corners with 6 Cr. Through its 12 Cl, Tl1 shares faces with 2 Li, 6 Tl and 6 Cr, and corners with 12 Tl. Through its 12 Cl, Tl2 shares faces with 3 Li, 6 Tl and 5 Cr, and corners with 12 Tl. Through its 6 Cl, Cr shares faces with 8 Tl, and corners with 3 Li and 3 Cr (Cr–Cl–Cr 180°).", "The magnetic order is undecided, since the lowest states are too close to rank with confidence.", "In its magnetic order, a distortion strains the crystal by up to 0.8% and shifts atoms by up to 0.06 Å, which is averaged out in the structure that is given. Before that averaging, Cr has 6 Cl (2 at 2.34, 3 at 2.46 and 1 at 2.49 Å).", "Occupations of the d shells' natural orbitals, out of 1 for each spin, with U = 1 eV on Cr: Cr, majority 0.99 × 3, 0.67, 0.32 and minority 0.19, 0.16, 0.07, 0.06 × 2.", "The electrons with a U may settle in several states, and this is the lowest that a search found in this cell.", "The band gap is direct, at L. Both edges of the gap belong to the majority spin.", "Spin–orbit coupling changes the gap by at most a third, and on average narrows the direct gaps by under a third of the least one, so the bands are taken not to be inverted by it."]}, "run_times": {"relaxation_and_ground_state": ["The learned potential PET-OMat, first guess at the structure, which DFT may not use (15 atoms): 8 s on 4 vCPUs (AMD EPYC).", "Our DFT code, r²SCAN+U single point (15 atoms, 36 k-points, spin-polarised): 39 s on 4 vCPUs (Intel Xeon).", "Our DFT code, r²SCAN+U single point (30 atoms, 24 k-points, spin-polarised, light settings): 41 s on 16 vCPUs (Intel Xeon).", "Our DFT code, r²SCAN+U search for the lowest filling of the orbitals, 3 runs (15 atoms, 9 k-points, spin-polarised, light settings): 16 s to 1.7 min each on 4 vCPUs (Intel Xeon), summing to 2.2 min.", "Our DFT code, r²SCAN+U single point, 14 runs (15 atoms, spin-polarised): from 16 s (18 k-points, light settings) to 51 s (36 k-points) on 4 vCPUs (Intel Xeon), summing to 7.5 min.", "Our DFT code, r²SCAN+U single point, 12 runs (spin-polarised): from 12 s (15 atoms, 144 k-points) to 46 s (30 atoms, 18 k-points, light settings) on 16 vCPUs, summing to 4.5 min.", "Our DFT code, r²SCAN+U relaxation, 8 runs (spin-polarised): from 24 s (15 atoms, 120 k-points, 2 steps) to 2.6 min (30 atoms, 60 k-points, 8 steps) on 16 vCPUs (Intel Xeon), summing to 9.9 min.", "Our DFT code, r²SCAN+U single point with band energies, 4 runs (15 atoms, spin-polarised): from 11 s (36 k-points, bands at 12 k-points) to 39 s (120 k-points, bands at 116 k-points) on 16 vCPUs (Intel Xeon), summing to 95 s.", "Our DFT code, r²SCAN+U+SOC single point with band energies, 2 runs (15 atoms, 36 k-points): 33 s (bands at 12 k-points) and 36 s (with a search for the band edges over many further k-points) on 16 vCPUs.", "Together these used 5.4 vCPU-hours."]}}